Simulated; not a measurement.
{"material": "monolayer ZrS₃ on ZrN(100)", "family": "contacts to monolayer semiconductors", "design": {"channel": "ZrS3", "contact": "ZrN", "face": null}, "system": "monolayer ZrS₃ on ZrN(100)", "channel": "ZrS₃", "contact": "ZrN", "contact_structure": "rock salt", "contact_face": "(100)", "method": "One unstrained sheet on a slab of the contact, relaxed in r²SCAN+rVV10 by our DFT code, with 0.1 eV of Gaussian smearing, from a structure that the learned potential PET-MAD had chosen and relaxed. The free sheet's HSE06 band edges, with spin–orbit shifts from r²SCAN in VASP, are placed by the electrostatic potential at the sheet's innermost atoms. The values are the cells' weighted mean.", "check_against_measurements": {"summary": "Against published spectra of 18 monolayers on clean conductors (such as those of Bruix et al.), hole barriers were 0.20 eV off (root mean square, and 0.64 at worst), and the change from one channel to another 0.13 eV off, while three monolayer transistors' electron barriers (Xing et al. and Liu et al.) were 0.16 to 0.63 eV under the calculated ones. The change from one contact to another is much less sure: in those spectra it was 0.23 eV off, no better than predicting no change (0.20), and in devices, mostly of thicker flakes that were calculated as one sheet, it was 0.34 eV off against 0.42, a gain that rests on one laboratory's series, with only 5 of 14 large calculated changes measured at half their size or more. One more measured contact gave no result, as its relaxation didn't settle. A later comparison, with one spectrum each of MoSSe, WSSe, PtTe₂, phosphorene, arsenene and PbI₂ (such as that of Sakano et al.), was worse: their hole barriers were 0.38 eV off (0.73 for phosphorene), and a change of channel 0.41 eV, against 0.73 for predicting none. Beyond those, only the dichalcogenides of Mo and W, PtSe₂, InSe and GaSe were compared. The other properties, the metallic compounds and most of the other contacts weren't.", "properties": {"electron barrier": {"bar": "missed, with an error of 0.23 eV in a change of contact in spectra, against 0.20 for predicting no change, though it met the bar in devices and, over all the spectra, for a change of channel", "least_change_taken_as_resolved": "0.45 eV"}, "hole barrier": {"bar": "missed, with an error of 0.23 eV in a change of contact in spectra, against 0.20 for predicting no change, though it met the bar in devices and, over all the spectra, for a change of channel", "least_change_taken_as_resolved": "0.45 eV"}}, "failed": {"a barrier's change between two contacts, against spectra": "an error in a change of 0.23 eV, against a bar of 0.40 and 0.20 for predicting no change, though it beat that against devices"}}, "limits": "This is an ideal, clean and static contact to an undoped sheet, unlike a metal that is evaporated straight onto one. The free sheet's edges are moved rigidly, which leaves out the contact's screening of the gap and the mixing of their states. Barriers read from transistors can be far lower. Only pure Fe, Co and Ni have spin, and no charge density wave is looked for, though a contact's free top layer can relax into one. The sheet can shift one thin slab's work function by up to about 0.3 eV.", "caution": "Some of these results are doubtful; see the notes after them.", "definitions": "The electron barrier is the sheet's conduction edge less the Fermi level, and the hole barrier the Fermi level less its valence edge. The spacing is between the two facing planes of atoms. The work of separation parts the two without letting either relax.", "free_sheet": {"structure": "ZrSe₃ type", "lattice_A": [3.635, 5.155], "ionisation_energy_eV": 6.634, "electron_affinity_eV": 4.61}, "values": {"electron_barrier_eV": 0.328, "hole_barrier_eV": 1.696, "work_function_of_slab_underside_eV": 2.223, "vacuum_level_change_on_adding_sheet_eV": 2.782, "rigid_work_of_separation_J_per_m2": 3.046, "spacing_between_outer_planes_A": 2.637}, "cells": [{"contact_thickness": "4 planes", "contact_strains": [0.0164, -0.0401], "area_A2": 112.42, "weight": 0.5, "values": {"electron_barrier_eV": 0.245, "hole_barrier_eV": 1.779, "work_function_of_slab_underside_eV": 2.223, "vacuum_level_change_on_adding_sheet_eV": 2.711, "rigid_work_of_separation_J_per_m2": 3.157, "spacing_between_outer_planes_A": 2.627}, "largest_force_eV_per_A": 0.028, "structure_from_learned_potential": {"cell_A": [[-7.269, 0.0, 0.0], [-3.635, -15.464, 0.0], [0.0, 0.0, 29.862]], "symbols": ["Zr", "Zr", "S", "S", "S", "S", "S", "S", "Zr", "Zr", "S", "S", "S", "S", "S", "S", "Zr", "Zr", "S", "S", "S", "S", "S", "S", "Zr", "Zr", "S", "S", "S", "S", "S", "S", "Zr", "Zr", "S", "S", "S", "S", "S", "S", "Zr", "Zr", "S", "S", "S", "S", "S", "S", "Zr", "Zr", "Zr", "Zr", "Zr", "Zr", "Zr", "Zr", "Zr", "Zr", "Zr", "N", "N", "N", "N", "N", "N", "N", "N", "N", "N", "N", "Zr", "Zr", "Zr", "Zr", "Zr", "Zr", "Zr", "Zr", "Zr", "Zr", "Zr", "N", "N", "N", "N", "N", "N", "N", "N", "N", "N", "N", "Zr", "Zr", "Zr", "Zr", "Zr", "Zr", "Zr", "Zr", "Zr", "Zr", "Zr", "N", "N", "N", "N", "N", "N", "N", "N", "N", "N", "N", "Zr", "Zr", "Zr", "Zr", "Zr", "Zr", "Zr", "Zr", "Zr", "Zr", "Zr", "N", "N", "N", "N", "N", "N", "N", "N", "N", "N", "N"], "positions_A": [[-13.001, -9.685, 21.302], [-11.207, -7.096, 18.554], [-13.154, -8.142, 16.991], [-11.198, -8.654, 22.86], [-12.808, -6.09, 16.762], [-11.203, -5.542, 22.862], [-13.011, -7.083, 20.398], [-11.24, -4.524, 19.403], [-13.026, -4.509, 21.33], [-11.273, -1.98, 18.503], [-13.08, -2.903, 16.748], [-11.206, -3.46, 22.848], [-13.214, -0.827, 17.021], [-11.209, -0.403, 22.803], [-13.065, -1.955, 20.331], [-11.16, 0.628, 19.35], [-9.373, -9.686, 21.328], [-7.563, -7.098, 18.624], [-9.652, -8.092, 16.732], [-7.546, -8.653, 22.853], [-9.261, -6.054, 17.012], [-7.586, -5.544, 22.855], [-9.396, -7.114, 20.394], [-7.554, -4.53, 19.404], [-9.398, -4.513, 21.301], [-7.64, -1.974, 18.528], [-9.39, -3.127, 16.936], [-7.591, -3.462, 22.842], [-9.587, -1.048, 16.715], [-7.553, -0.409, 22.799], [-9.444, -1.942, 20.328], [-7.595, 0.64, 19.348], [-9.377, 0.635, 21.28], [-7.494, 3.244, 18.5], [-9.185, 2.32, 16.706], [-7.545, 1.672, 22.802], [-9.375, 4.39, 16.97], [-7.559, 4.728, 22.85], [-9.315, 3.209, 20.329], [-7.525, 5.793, 19.403], [-5.743, 0.634, 21.247], [-3.86, 3.238, 18.529], [-5.526, 2.104, 16.96], [-3.934, 1.678, 22.796], [-5.694, 4.191, 16.76], [-3.906, 4.73, 22.845], [-5.698, 3.22, 20.328], [-3.942, 5.799, 19.403], [-5.933, -2.823, 13.975], [-2.951, -1.385, 13.97], [0.018, -0.012, 13.924], [-7.601, -7.029, 13.923], [-4.659, -5.647, 13.974], [-1.674, -4.21, 13.975], [-9.258, -11.239, 13.974], [-6.25, -9.844, 13.967], [-3.266, -8.419, 13.977], [-7.952, -14.047, 13.936], [-4.978, -12.675, 13.975], [-5.782, -14.764, 13.948], [-10.097, -13.357, 13.963], [-7.11, -11.95, 13.976], [-3.797, -3.517, 13.988], [-0.81, -2.108, 13.97], [-5.101, -0.698, 13.978], [-5.437, -7.741, 13.937], [-2.487, -6.318, 13.944], [-6.797, -4.916, 13.98], [-4.124, -10.54, 13.993], [-8.392, -9.145, 13.972], [-0.826, -2.109, 11.654], [-5.122, -0.703, 11.654], [-5.782, -14.762, 11.654], [-2.478, -6.326, 11.654], [-6.774, -4.92, 11.654], [-3.8, -3.515, 11.654], [-4.13, -10.544, 11.654], [-8.426, -9.138, 11.654], [-5.452, -7.732, 11.654], [-10.078, -13.356, 11.654], [-7.104, -11.95, 11.654], [-7.93, -14.058, 11.764], [-4.956, -12.653, 11.764], [-9.252, -11.247, 11.764], [-5.948, -2.812, 11.764], [-2.974, -1.406, 11.764], [-3.635, -15.464, 11.764], [-7.6, -7.029, 11.764], [-4.626, -5.623, 11.764], [-1.652, -4.218, 11.764], [-6.278, -9.841, 11.764], [-3.304, -8.435, 11.764], [-2.974, -1.406, 9.418], [-3.635, -15.464, 9.418], [-7.93, -14.058, 9.418], [-4.626, -5.623, 9.418], [-1.652, -4.218, 9.418], [-5.948, -2.812, 9.418], [-6.278, -9.841, 9.418], [-3.304, -8.435, 9.418], [-7.6, -7.029, 9.418], [-4.956, -12.653, 9.418], [-9.252, -11.247, 9.418], [-10.078, -13.356, 9.341], [-7.104, -11.95, 9.341], [-4.13, -10.544, 9.341], [-0.826, -2.109, 9.341], [-5.122, -0.703, 9.341], [-5.782, -14.762, 9.341], [-2.478, -6.326, 9.341], [-6.774, -4.92, 9.341], [-3.8, -3.515, 9.341], [-8.426, -9.138, 9.341], [-5.452, -7.732, 9.341], [-5.122, -0.703, 7.2], [-5.782, -14.762, 7.2], [-10.078, -13.356, 7.2], [-6.774, -4.92, 7.2], [-3.8, -3.515, 7.2], [-0.826, -2.109, 7.2], [-8.426, -9.138, 7.2], [-5.452, -7.732, 7.2], [-2.478, -6.326, 7.2], [-7.104, -11.95, 7.2], [-4.13, -10.544, 7.2], [-4.956, -12.653, 7.0], [-9.252, -11.247, 7.0], [-6.278, -9.841, 7.0], [-2.974, -1.406, 7.0], [-3.635, -15.464, 7.0], [-7.93, -14.058, 7.0], [-4.626, -5.623, 7.0], [-1.652, -4.218, 7.0], [-5.948, -2.812, 7.0], [-3.304, -8.435, 7.0], [-7.6, -7.029, 7.0]]}, "structure_after_dft": {"cell_A": [[-7.269, 0.0, 0.0], [-3.635, -15.464, 0.0], [0.0, 0.0, 29.862]], "symbols": ["Zr", "Zr", "S", "S", "S", "S", "S", "S", "Zr", "Zr", "S", "S", "S", "S", "S", "S", "Zr", "Zr", "S", "S", "S", "S", "S", "S", "Zr", "Zr", "S", "S", "S", "S", "S", "S", "Zr", "Zr", "S", "S", "S", "S", "S", "S", "Zr", "Zr", "S", "S", "S", "S", "S", "S", "Zr", "Zr", "Zr", "Zr", "Zr", "Zr", "Zr", "Zr", "Zr", "Zr", "Zr", "N", "N", "N", "N", "N", "N", "N", "N", "N", "N", "N", "Zr", "Zr", "Zr", "Zr", "Zr", "Zr", "Zr", "Zr", "Zr", "Zr", "Zr", "N", "N", "N", "N", "N", "N", "N", "N", "N", "N", "N", "Zr", "Zr", "Zr", "Zr", "Zr", "Zr", "Zr", "Zr", "Zr", "Zr", "Zr", "N", "N", "N", "N", "N", "N", "N", "N", "N", "N", "N", "Zr", "Zr", "Zr", "Zr", "Zr", "Zr", "Zr", "Zr", "Zr", "Zr", "Zr", "N", "N", "N", "N", "N", "N", "N", "N", "N", "N", "N"], "positions_A": [[-13.008, -9.62, 20.955], [-11.201, -7.047, 18.083], [-13.066, -8.655, 16.751], [-11.202, -8.576, 22.536], [-13.013, -5.976, 16.569], [-11.203, -5.533, 22.54], [-13.017, -7.074, 19.991], [-11.254, -4.484, 19.117], [-13.033, -4.49, 20.993], [-11.286, -1.898, 18.177], [-13.105, -3.033, 16.719], [-11.206, -3.46, 22.546], [-13.115, -0.396, 16.865], [-11.215, -0.356, 22.612], [-13.056, -1.889, 20.086], [-11.169, 0.663, 19.197], [-9.372, -9.617, 20.988], [-7.567, -7.054, 18.132], [-9.403, -8.122, 16.56], [-7.544, -8.576, 22.535], [-9.328, -5.452, 16.761], [-7.592, -5.532, 22.54], [-9.388, -7.033, 19.992], [-7.54, -4.468, 19.139], [-9.396, -4.487, 20.959], [-7.614, -1.845, 18.21], [-9.38, -3.284, 16.79], [-7.591, -3.46, 22.551], [-9.533, -0.727, 16.67], [-7.564, -0.361, 22.604], [-9.432, -1.91, 20.064], [-7.603, 0.694, 19.197], [-9.386, 0.679, 21.053], [-7.487, 3.258, 18.174], [-9.238, 2.074, 16.676], [-7.557, 1.714, 22.612], [-9.389, 4.636, 16.78], [-7.564, 4.815, 22.54], [-9.34, 3.268, 20.061], [-7.517, 5.843, 19.113], [-5.751, 0.679, 21.03], [-3.887, 3.201, 18.206], [-5.655, 1.748, 16.858], [-3.938, 1.719, 22.603], [-5.667, 4.396, 16.718], [-3.91, 4.816, 22.546], [-5.716, 3.246, 20.082], [-3.96, 5.826, 19.132], [-5.95, -2.812, 14.166], [-2.947, -1.397, 14.21], [0.012, -0.005, 14.157], [-7.603, -7.03, 14.255], [-4.654, -5.647, 14.19], [-1.681, -4.24, 14.265], [-9.249, -11.247, 14.163], [-6.246, -9.821, 14.262], [-3.278, -8.413, 14.196], [-7.945, -14.053, 14.158], [-4.983, -12.659, 14.223], [-5.785, -14.761, 13.97], [-10.117, -13.353, 14.0], [-7.121, -11.953, 14.018], [-3.811, -3.531, 14.027], [-0.806, -2.108, 14.018], [-5.084, -0.704, 13.998], [-5.44, -7.727, 13.945], [-2.496, -6.333, 13.948], [-6.829, -4.908, 14.002], [-4.113, -10.527, 14.025], [-8.368, -9.153, 13.996], [-0.826, -2.109, 11.78], [-5.122, -0.703, 11.78], [-5.782, -14.762, 11.78], [-2.478, -6.326, 11.78], [-6.774, -4.92, 11.78], [-3.8, -3.515, 11.78], [-4.13, -10.544, 11.78], [-8.426, -9.138, 11.78], [-5.452, -7.732, 11.78], [-10.078, -13.356, 11.78], [-7.104, -11.95, 11.78], [-7.93, -14.058, 11.943], [-4.956, -12.653, 11.943], [-9.252, -11.247, 11.943], [-5.948, -2.812, 11.943], [-2.974, -1.406, 11.943], [-3.635, -15.464, 11.943], [-7.6, -7.029, 11.943], [-4.626, -5.623, 11.943], [-1.652, -4.218, 11.943], [-6.278, -9.841, 11.943], [-3.304, -8.435, 11.943], [-2.974, -1.406, 9.573], [-3.635, -15.464, 9.573], [-7.93, -14.058, 9.573], [-4.626, -5.623, 9.573], [-1.652, -4.218, 9.573], [-5.948, -2.812, 9.573], [-6.278, -9.841, 9.573], [-3.304, -8.435, 9.573], [-7.6, -7.029, 9.573], [-4.956, -12.653, 9.573], [-9.252, -11.247, 9.573], [-10.078, -13.356, 9.467], [-7.104, -11.95, 9.467], [-4.13, -10.544, 9.467], [-0.826, -2.109, 9.467], [-5.122, -0.703, 9.467], [-5.782, -14.762, 9.467], [-2.478, -6.326, 9.467], [-6.774, -4.92, 9.467], [-3.8, -3.515, 9.467], [-8.426, -9.138, 9.467], [-5.452, -7.732, 9.467], [-5.122, -0.703, 7.346], [-5.782, -14.762, 7.346], [-10.078, -13.356, 7.346], [-6.774, -4.92, 7.346], [-3.8, -3.515, 7.346], [-0.826, -2.109, 7.346], [-8.426, -9.138, 7.346], [-5.452, -7.732, 7.346], [-2.478, -6.326, 7.346], [-7.104, -11.95, 7.346], [-4.13, -10.544, 7.346], [-4.956, -12.653, 7.178], [-9.252, -11.247, 7.178], [-6.278, -9.841, 7.178], [-2.974, -1.406, 7.178], [-3.635, -15.464, 7.178], [-7.93, -14.058, 7.178], [-4.626, -5.623, 7.178], [-1.652, -4.218, 7.178], [-5.948, -2.812, 7.178], [-3.304, -8.435, 7.178], [-7.6, -7.029, 7.178]]}}, {"contact_thickness": "5 planes", "contact_strains": [0.0164, -0.0401], "area_A2": 112.42, "weight": 0.5, "values": {"electron_barrier_eV": 0.412, "hole_barrier_eV": 1.612, "work_function_of_slab_underside_eV": 2.223, "vacuum_level_change_on_adding_sheet_eV": 2.853, "rigid_work_of_separation_J_per_m2": 2.936, "spacing_between_outer_planes_A": 2.647}, "largest_force_eV_per_A": 0.054, "structure_from_learned_potential": {"cell_A": [[-7.269, 0.0, 0.0], [-3.635, -15.464, 0.0], [0.0, 0.0, 32.187]], "symbols": ["Zr", "Zr", "S", "S", "S", "S", "S", "S", "Zr", "Zr", "S", "S", "S", "S", "S", "S", "Zr", "Zr", "S", "S", "S", "S", "S", "S", "Zr", "Zr", "S", "S", "S", "S", "S", "S", "Zr", "Zr", "S", "S", "S", "S", "S", "S", "Zr", "Zr", "S", "S", "S", "S", "S", "S", "Zr", "Zr", "Zr", "Zr", "Zr", "Zr", "Zr", "Zr", "Zr", "Zr", "Zr", "N", "N", "N", "N", "N", "N", "N", "N", "N", "N", "N", "Zr", "Zr", "Zr", "Zr", "Zr", "Zr", "Zr", "Zr", "Zr", "Zr", "Zr", "N", "N", "N", "N", "N", "N", "N", "N", "N", "N", "N", "Zr", "Zr", "Zr", "Zr", "Zr", "Zr", "Zr", "Zr", "Zr", "Zr", "Zr", "N", "N", "N", "N", "N", "N", "N", "N", "N", "N", "N", "Zr", "Zr", "Zr", "Zr", "Zr", "Zr", "Zr", "Zr", "Zr", "Zr", "Zr", "N", "N", "N", "N", "N", "N", "N", "N", "N", "N", "N", "Zr", "Zr", "Zr", "Zr", "Zr", "Zr", "Zr", "Zr", "Zr", "Zr", "Zr", "N", "N", "N", "N", "N", "N", "N", "N", "N", "N", "N"], "positions_A": [[-16.634, -25.151, 23.62], [-14.836, -22.555, 20.876], [-16.784, -23.592, 19.314], [-14.832, -24.124, 25.181], [-16.424, -21.545, 19.079], [-14.836, -21.009, 25.187], [-16.64, -22.547, 22.723], [-14.871, -19.987, 21.729], [-16.659, -19.974, 23.656], [-14.904, -17.444, 20.826], [-16.711, -18.362, 19.067], [-14.839, -18.927, 25.175], [-16.842, -16.29, 19.351], [-14.846, -15.867, 25.124], [-16.697, -17.42, 22.655], [-14.793, -14.835, 21.671], [-13.007, -25.152, 23.648], [-11.193, -22.558, 20.951], [-13.286, -23.552, 19.052], [-11.18, -24.121, 25.173], [-12.885, -21.519, 19.332], [-11.219, -21.011, 25.18], [-13.027, -22.578, 22.718], [-11.185, -19.993, 21.729], [-13.031, -19.978, 23.627], [-11.271, -17.437, 20.85], [-13.022, -18.59, 19.262], [-11.224, -18.929, 25.171], [-13.22, -16.516, 19.033], [-11.188, -15.873, 25.12], [-13.076, -17.406, 22.653], [-11.231, -14.824, 21.668], [-13.013, -14.829, 23.601], [-11.126, -12.216, 20.817], [-12.815, -13.128, 19.019], [-11.181, -13.793, 25.123], [-13.007, -11.063, 19.295], [-11.194, -10.741, 25.166], [-12.949, -12.255, 22.645], [-11.157, -9.67, 21.722], [-9.378, -14.831, 23.566], [-7.492, -12.223, 20.845], [-9.162, -13.36, 19.284], [-7.57, -13.787, 25.118], [-9.324, -11.277, 19.073], [-7.539, -10.739, 25.162], [-9.331, -12.244, 22.646], [-7.576, -9.663, 21.722], [-5.932, -2.822, 16.289], [-2.95, -1.384, 16.282], [0.018, -0.012, 16.233], [-7.601, -7.029, 16.232], [-4.661, -5.647, 16.289], [-1.673, -4.211, 16.288], [-9.259, -11.239, 16.287], [-6.25, -9.845, 16.279], [-3.264, -8.418, 16.291], [-7.952, -14.048, 16.245], [-4.977, -12.676, 16.287], [-5.781, -14.764, 16.273], [-10.097, -13.357, 16.289], [-7.11, -11.95, 16.299], [-3.796, -3.517, 16.313], [-0.809, -2.108, 16.295], [-5.1, -0.699, 16.304], [-5.436, -7.742, 16.261], [-2.487, -6.317, 16.27], [-6.797, -4.916, 16.305], [-4.124, -10.54, 16.316], [-8.391, -9.145, 16.297], [-0.826, -2.109, 13.991], [-5.122, -0.703, 13.991], [-5.782, -14.762, 13.991], [-2.478, -6.326, 13.991], [-6.774, -4.92, 13.991], [-3.8, -3.515, 13.991], [-4.13, -10.544, 13.991], [-8.426, -9.138, 13.991], [-5.452, -7.732, 13.991], [-10.078, -13.356, 13.991], [-7.104, -11.95, 13.991], [-7.93, -14.058, 14.044], [-4.956, -12.653, 14.044], [-9.252, -11.247, 14.044], [-5.948, -2.812, 14.044], [-2.974, -1.406, 14.044], [-3.635, -15.464, 14.044], [-7.6, -7.029, 14.044], [-4.626, -5.623, 14.044], [-1.652, -4.218, 14.044], [-6.278, -9.841, 14.044], [-3.304, -8.435, 14.044], [-2.974, -1.406, 11.694], [-3.635, -15.464, 11.694], [-7.93, -14.058, 11.694], [-4.626, -5.623, 11.694], [-1.652, -4.218, 11.694], [-5.948, -2.812, 11.694], [-6.278, -9.841, 11.694], [-3.304, -8.435, 11.694], [-7.6, -7.029, 11.694], [-4.956, -12.653, 11.694], [-9.252, -11.247, 11.694], [-10.078, -13.356, 11.699], [-7.104, -11.95, 11.699], [-4.13, -10.544, 11.699], [-0.826, -2.109, 11.699], [-5.122, -0.703, 11.699], [-5.782, -14.762, 11.699], [-2.478, -6.326, 11.699], [-6.774, -4.92, 11.699], [-3.8, -3.515, 11.699], [-8.426, -9.138, 11.699], [-5.452, -7.732, 11.699], [-5.122, -0.703, 9.411], [-5.782, -14.762, 9.411], [-10.078, -13.356, 9.411], [-6.774, -4.92, 9.411], [-3.8, -3.515, 9.411], [-0.826, -2.109, 9.411], [-8.426, -9.138, 9.411], [-5.452, -7.732, 9.411], [-2.478, -6.326, 9.411], [-7.104, -11.95, 9.411], [-4.13, -10.544, 9.411], [-4.956, -12.653, 9.373], [-9.252, -11.247, 9.373], [-6.278, -9.841, 9.373], [-2.974, -1.406, 9.373], [-3.635, -15.464, 9.373], [-7.93, -14.058, 9.373], [-4.626, -5.623, 9.373], [-1.652, -4.218, 9.373], [-5.948, -2.812, 9.373], [-3.304, -8.435, 9.373], [-7.6, -7.029, 9.373], [0.0, 0.0, 7.206], [-7.93, -14.058, 7.206], [-4.956, -12.653, 7.206], [-1.652, -4.218, 7.206], [-5.948, -2.812, 7.206], [-2.974, -1.406, 7.206], [-3.304, -8.435, 7.206], [-7.6, -7.029, 7.206], [-4.626, -5.623, 7.206], [-9.252, -11.247, 7.206], [-6.278, -9.841, 7.206], [-7.104, -11.95, 7.0], [-4.13, -10.544, 7.0], [-8.426, -9.138, 7.0], [-5.122, -0.703, 7.0], [-5.782, -14.762, 7.0], [-10.078, -13.356, 7.0], [-6.774, -4.92, 7.0], [-3.8, -3.515, 7.0], [-0.826, -2.109, 7.0], [-5.452, -7.732, 7.0], [-2.478, -6.326, 7.0]]}, "structure_after_dft": {"cell_A": [[-7.269, 0.0, 0.0], [-3.635, -15.464, 0.0], [0.0, 0.0, 32.187]], "symbols": ["Zr", "Zr", "S", "S", "S", "S", "S", "S", "Zr", "Zr", "S", "S", "S", "S", "S", "S", "Zr", "Zr", "S", "S", "S", "S", "S", "S", "Zr", "Zr", "S", "S", "S", "S", "S", "S", "Zr", "Zr", "S", "S", "S", "S", "S", "S", "Zr", "Zr", "S", "S", "S", "S", "S", "S", "Zr", "Zr", "Zr", "Zr", "Zr", "Zr", "Zr", "Zr", "Zr", "Zr", "Zr", "N", "N", "N", "N", "N", "N", "N", "N", "N", "N", "N", "Zr", "Zr", "Zr", "Zr", "Zr", "Zr", "Zr", "Zr", "Zr", "Zr", "Zr", "N", "N", "N", "N", "N", "N", "N", "N", "N", "N", "N", "Zr", "Zr", "Zr", "Zr", "Zr", "Zr", "Zr", "Zr", "Zr", "Zr", "Zr", "N", "N", "N", "N", "N", "N", "N", "N", "N", "N", "N", "Zr", "Zr", "Zr", "Zr", "Zr", "Zr", "Zr", "Zr", "Zr", "Zr", "Zr", "N", "N", "N", "N", "N", "N", "N", "N", "N", "N", "N", "Zr", "Zr", "Zr", "Zr", "Zr", "Zr", "Zr", "Zr", "Zr", "Zr", "Zr", "N", "N", "N", "N", "N", "N", "N", "N", "N", "N", "N"], "positions_A": [[-16.651, -25.076, 23.28], [-14.842, -22.505, 20.412], [-16.728, -24.08, 19.094], [-14.845, -24.032, 24.861], [-16.611, -21.415, 18.905], [-14.84, -20.984, 24.861], [-16.664, -22.528, 22.317], [-14.891, -19.937, 21.443], [-16.67, -19.942, 23.314], [-14.93, -17.354, 20.479], [-16.759, -18.488, 19.031], [-14.845, -18.911, 24.867], [-16.758, -15.856, 19.185], [-14.854, -15.809, 24.922], [-16.695, -17.34, 22.397], [-14.805, -14.79, 21.51], [-13.016, -25.073, 23.312], [-11.209, -22.509, 20.444], [-13.078, -23.594, 18.899], [-11.188, -24.034, 24.862], [-12.961, -20.938, 19.106], [-11.228, -20.981, 24.864], [-13.023, -22.488, 22.319], [-11.178, -19.924, 21.463], [-13.035, -19.939, 23.281], [-11.258, -17.303, 20.519], [-13.013, -18.756, 19.123], [-11.229, -18.909, 24.87], [-13.176, -16.194, 18.99], [-11.203, -15.815, 24.913], [-13.076, -17.367, 22.376], [-11.244, -14.759, 21.509], [-13.024, -14.775, 23.363], [-11.12, -12.194, 20.476], [-12.876, -13.358, 18.995], [-11.195, -13.741, 24.922], [-13.034, -10.791, 19.121], [-11.206, -10.64, 24.866], [-12.974, -12.183, 22.374], [-11.16, -9.613, 21.442], [-9.39, -14.775, 23.339], [-7.522, -12.247, 20.517], [-9.287, -13.7, 19.178], [-7.577, -13.735, 24.913], [-9.293, -11.058, 19.03], [-7.553, -10.642, 24.868], [-9.355, -12.211, 22.394], [-7.605, -9.626, 21.461], [-5.942, -2.812, 16.453], [-2.944, -1.381, 16.489], [0.034, -0.008, 16.427], [-7.603, -7.03, 16.453], [-4.666, -5.65, 16.467], [-1.687, -4.237, 16.615], [-9.255, -11.248, 16.452], [-6.239, -9.821, 16.614], [-3.263, -8.41, 16.471], [-7.967, -14.051, 16.43], [-4.985, -12.677, 16.498], [-5.784, -14.76, 16.298], [-10.12, -13.353, 16.342], [-7.114, -11.94, 16.342], [-3.802, -3.531, 16.357], [-0.813, -2.121, 16.341], [-5.082, -0.705, 16.34], [-5.441, -7.737, 16.276], [-2.492, -6.321, 16.281], [-6.836, -4.908, 16.334], [-4.123, -10.526, 16.355], [-8.36, -9.153, 16.33], [-0.826, -2.109, 14.108], [-5.122, -0.703, 14.108], [-5.782, -14.762, 14.108], [-2.478, -6.326, 14.108], [-6.774, -4.92, 14.108], [-3.8, -3.515, 14.108], [-4.13, -10.544, 14.108], [-8.426, -9.138, 14.108], [-5.452, -7.732, 14.108], [-10.078, -13.356, 14.108], [-7.104, -11.95, 14.108], [-7.93, -14.058, 14.171], [-4.956, -12.653, 14.171], [-9.252, -11.247, 14.171], [-5.948, -2.812, 14.171], [-2.974, -1.406, 14.171], [-3.635, -15.464, 14.171], [-7.6, -7.029, 14.171], [-4.626, -5.623, 14.171], [-1.652, -4.218, 14.171], [-6.278, -9.841, 14.171], [-3.304, -8.435, 14.171], [-2.974, -1.406, 11.811], [-3.635, -15.464, 11.811], [-7.93, -14.058, 11.811], [-4.626, -5.623, 11.811], [-1.652, -4.218, 11.811], [-5.948, -2.812, 11.811], [-6.278, -9.841, 11.811], [-3.304, -8.435, 11.811], [-7.6, -7.029, 11.811], [-4.956, -12.653, 11.811], [-9.252, -11.247, 11.811], [-10.078, -13.356, 11.813], [-7.104, -11.95, 11.813], [-4.13, -10.544, 11.813], [-0.826, -2.109, 11.813], [-5.122, -0.703, 11.813], [-5.782, -14.762, 11.813], [-2.478, -6.326, 11.813], [-6.774, -4.92, 11.813], [-3.8, -3.515, 11.813], [-8.426, -9.138, 11.813], [-5.452, -7.732, 11.813], [-5.122, -0.703, 9.526], [-5.782, -14.762, 9.526], [-10.078, -13.356, 9.526], [-6.774, -4.92, 9.526], [-3.8, -3.515, 9.526], [-0.826, -2.109, 9.526], [-8.426, -9.138, 9.526], [-5.452, -7.732, 9.526], [-2.478, -6.326, 9.526], [-7.104, -11.95, 9.526], [-4.13, -10.544, 9.526], [-4.956, -12.653, 9.508], [-9.252, -11.247, 9.508], [-6.278, -9.841, 9.508], [-2.974, -1.406, 9.508], [-3.635, -15.464, 9.508], [-7.93, -14.058, 9.508], [-4.626, -5.623, 9.508], [-1.652, -4.218, 9.508], [-5.948, -2.812, 9.508], [-3.304, -8.435, 9.508], [-7.6, -7.029, 9.508], [0.0, 0.0, 7.323], [-7.93, -14.058, 7.323], [-4.956, -12.653, 7.323], [-1.652, -4.218, 7.323], [-5.948, -2.812, 7.323], [-2.974, -1.406, 7.323], [-3.304, -8.435, 7.323], [-7.6, -7.029, 7.323], [-4.626, -5.623, 7.323], [-9.252, -11.247, 7.323], [-6.278, -9.841, 7.323], [-7.104, -11.95, 7.16], [-4.13, -10.544, 7.16], [-8.426, -9.138, 7.16], [-5.122, -0.703, 7.16], [-5.782, -14.762, 7.16], [-10.078, -13.356, 7.16], [-6.774, -4.92, 7.16], [-3.8, -3.515, 7.16], [-0.826, -2.109, 7.16], [-5.452, -7.732, 7.16], [-2.478, -6.326, 7.16]]}}], "notes_on_the_results": {"notes": ["a bond in the sheet has changed by over 10%, so the barriers only say where the free sheet's edges would lie"]}, "run_times": ["starting structure from the learned potential PET-MAD, 2 runs (136 to 158 atoms): 65 to 109 s each on 16 vCPUs (AMD EPYC, Intel Xeon).", "r²SCAN+rVV10 relaxation in our DFT code, 2 runs (136 to 158 atoms): 3,450 to 4,049 s each on 60 vCPUs (Intel Xeon).", "r²SCAN+rVV10 single point in our DFT code, 2 runs (136 to 158 atoms): 210 to 421 s each on 60 vCPUs (AMD EPYC, Intel Xeon).", "r²SCAN+rVV10 single points on the whole and its two parts in our DFT code, 2 runs (136 to 158 atoms): 359 to 401 s each on 60 vCPUs (Intel Xeon)."]}